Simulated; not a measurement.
{"defect": "a dangling bond on Si, backed by one Ge, one O and one Si", "passivant": "B in place of the Si", "place": "0.7 Å into the Si₀.₅Ge₀.₅ from interface 2, strained Si₀.₅Ge₀.₅(001) under SiO₂", "stack": "SiO₂ on strained Si₀.₅Ge₀.₅(001)", "series": ["one dangling bond's passivants (at H111, a dangling bond on Si, backed by one Ge, one O and one Si) in a stack of SiO₂ on strained Si₀.₅Ge₀.₅(001), by the passivant", "B in place of the Si on the dangling bonds in a stack of SiO₂ on strained Si₀.₅Ge₀.₅(001)", "B in place of the X (X is the site's own atom), at the dangling bond that H111 leaves in a stack of SiO₂ on Si(001) (model 3), and in stacks of the same bonding, by the channel's share of Ge"], "model": "The clean cell has 208 atoms and is 10.9 × 10.9 Å in the plane. It repeats 18 Å of Si₀.₅Ge₀.₅ and 12 Å of amorphous SiO₂, with no vacuum. In the plane the Si₀.₅Ge₀.₅ has r²SCAN's lattice constant of Si (a = 5.444 Å). The alloy is ordered, but its atoms that bond to the film's anions are all Si, and so are those that bear H. Its band edges are those of a 16-atom cell, which in r²SCAN lay within 0.06 eV (about 10% of the gap) of the mean of six random 64-atom ones. The film is one small, fully bonded network of about 2.2 g/cm³, which stands in for the glass. The channel's atoms with one, two and three bonds to O number 2, 5 and 2 at interface 1, and 2, 5 and 0 at interface 2. The cell has the bonds of a model of SiO₂ on Si(001). That is one of 48 networks that were annealed by switching bonds under a model of springs, with six H atoms on chosen sorts of site. The learned potential PET-MAD relaxed the lowest, and r²SCAN chose among eight for a low energy, a clean gap, a small field in the channel and a usual density. The cell was aged until 47 anneals and pushes with PET-MAD proposed nothing that r²SCAN put 0.01 eV lower. r²SCAN then relaxed its atoms and its period. A real interface has many local structures, and this is only one. The disorder of so small a cell leaves a built-in field of about 0.5 V/nm in the film, in HSE06, which shifts its levels with depth.", "method": "Plane-wave PAW DFT in our DFT code, with waves that fade out about a cutoff of 510 eV and end at 561, the one k-point (¼, ¼, ¼) and 0.01 eV of Gaussian smearing. The meta-GGA r²SCAN and the screened hybrid HSE06 each relaxed all the atoms, at a fixed lattice. The learned potential PET-MAD, which knows no charge, relaxed 11 starts of the bare defect and 16 with the passivant, and proposed their forms. Rough neutral single points, and then the relaxed states' orbitals, suggested which charges could be stable with the Fermi level between about -1.6 and 2.5 eV on HSE06's scale below. No charge past ±4 was tried, nor past ±2 in a cell that differs from the clean one only by an O atom or an added H. r²SCAN relaxed the likeliest forms, and any that were built by rule, with the charge +1, 0 or −1 when bare and +2, +1, 0, −1 or −2 with the passivant. HSE06 relaxed the lowest of them, and further starts. Each charge's lowest state was then solved again with a free spin and a search for lower electronic states. A charge counts only if it stays at the defect, and its periodic images are removed by this study's own solution of Komsa and Pasquarello's model for layered dielectrics. The single points are only of the charges that HSE06 holds. So small a cell can't show a shallow level. A layer's band edges are calculated apart, in the same functional on a k-mesh, and lined up by the potential at its inner atoms. They are the bulk material's, and lack a thin layer's confinement, though a monolayer's are those of the lone sheet. A crystal's have r²SCAN's shift from spin–orbit coupling, which nothing else has, and a glass's lie in the tails of its bands. No energy has vibrations or temperature.", "known_errors": "Against 10 measured activation energies of H₂'s reaction with dangling bonds and of the H's loss, with zero-point terms, HSE06 was 0.35 eV off on average (16% of their size). That missed our marks, but beat predicting no change between like cases. The others' mean misses were: HISS 0.36 eV (17%), r²SCAN 0.39 eV (18%). At the Si and Ge of a channel, its barriers counted from H₂ in the gas were on average 0.33 eV too low (21%), and its energies to free an H atom 0.48 eV too high (18%). Some of the measured barriers count from H₂ dissolved in the oxide, which could move that first error by 0.1 eV (6%) either way. Those are all in Si, SiGe, SiC or SiO₂, and no other material's, passivant's or step's energy was checked. r²SCAN's anharmonic X–H stretches were on average 2.6% from 12 measured ones, some of them on free surfaces. That failed our check, as it did no better between like cases than predicting no change. Against 10 measured levels of dangling bonds at Si and SiC under SiO₂, HSE06 was 0.58 eV off on average (28% of the gap). That failed our check, as it did no better between like cases than predicting no change. On Si its +1/0 levels were on average 0.31 eV too low (28%), and its 0/−1 levels 0.13 eV too high (12%). On SiC those of a C adatom over a second-layer C, which may not be the measured centre, were 2.01 eV too high (62%). Against 46 measured levels of main-group defects in bulk crystals, placed in the middle of such stacks' channels, HSE06 gave a value for 43, and was 0.13 eV off on average (7% of the gap). That missed our marks, but beat predicting no change between like cases. Against 24 measured levels of transition metals placed likewise, HSE06 was 0.18 eV off on average (13% of the gap). That passed our check. Against 9 measured levels in insulators, which are less surely assigned, HSE06 gave a value for 7, and was 0.54 eV off on average (8% of the insulator's calculated gap), mostly too low. That missed our marks, but beat predicting no change between like cases. Against 36 measured valence offsets at insulators, HSE06 was 0.73 eV off on average (36% of their size), mostly too low. That missed our marks, but beat predicting no change between like cases. HSE06's isotropic hyperfine couplings were a median of 22% from 9 measured ones. That missed our marks, but beat predicting no change between like cases. This stack's HSE06 barrier for electrons from Si₀.₅Ge₀.₅ into amorphous SiO₂, as a mean over its interfaces, is 0.70 eV (23%) under one laboratory's measurement. A 4×4 k-mesh moved r²SCAN's formation energies of seven defects by up to 0.03 eV (about 1%) in a stack on Si that is 12 Å wide, and a Si vacancy's by 0.18 eV (about 5%) in one of 11 Å. The search for forms had one round unless the method says two, and it can miss a lower one, above all in a glass. After one round, a harder search put some charge over 0.1 eV lower in r²SCAN in 18 of 70 random defects, by 0.55 eV on average (19% of those formation energies) and up to 1.3. After two, a third round did so in 8 of 50 others, by 0.47 eV on average (23% of those formation energies) and up to 1.0. A state with fewer than two unpaired electrons had our DFT code's light search for lower electronic states, and its standard one lowered none of 180 such states. In 139 defects, VASP's r²SCAN levels on the same structures differed by 0.02 eV on average (0.8% of the first layer's HSE06 gap). In 73 cases drawn at random, a wider search from another seed found a passivated form over 0.1 eV lower in r²SCAN for 21, by up to 3.44 eV (74% of its binding energy). In 69 cases, VASP's r²SCAN binding energy on the same structures differed by 0.03 eV on average (0.5%).", "notes": ["Bare: At a level outside the gap of Si₀.₅Ge₀.₅, one of the two charges would in time give its carrier to those bands. It stays at the defect here, since this thin cell's gap is wider or its own atoms hold it.", "With the passivant: Other charges were tried only in r²SCAN, which gave none that HSE06 took up. This cell can't show a shallow level."], "conventions": "Edges, levels and orbitals count from each functional's own valence edge of Si₀.₅Ge₀.₅, where that layer comes nearest to the bare defect. A built-in field makes that edge vary with depth, which moves any energy that changes the charge. A binding energy is what it takes to remove the passivant, and a reaction energy is negative where passivation gives energy off. A solid element has its r²SCAN structure, a dense k-mesh, and no spin unless it's Cr, Mn, Fe, Co or Ni. An energy at an edge or at mid-gap has the Fermi level there in Si₀.₅Ge₀.₅, and each defect in its lowest held charge. Atoms keep their numbers in the clean stack, added ones follow those, and z runs across the layers. Each near atom is at its periodic image nearest the defect, so a bond may cross the cell's edge. An IAO charge is an atom's charge in our DFT code's intrinsic atomic orbitals.", "band_edges_eV": {"HSE06": {"Si₀.₅Ge₀.₅": {"valence": 0.0, "conduction": 0.74}, "amorphous SiO₂": {"valence": -4.68, "conduction": 2.8}}, "HISS": {"Si₀.₅Ge₀.₅": {"valence": 0.0, "conduction": 0.98}, "amorphous SiO₂": {"valence": -5.21, "conduction": 3.33}}, "TASK": {"Si₀.₅Ge₀.₅": {"valence": 0.0, "conduction": 0.72}, "amorphous SiO₂": {"valence": -4.43, "conduction": 4.07}}, "r²SCAN": {"Si₀.₅Ge₀.₅": {"valence": 0.0, "conduction": 0.42}, "amorphous SiO₂": {"valence": -4.05, "conduction": 2.32}}, "G₀W₀ from HSE06, in the bulk crystal, on HSE06's scale, with no like correction to the defect's levels": {"known_error": "G₀W₀'s edges aren't shown to be better than the hybrids'. It has no vertex terms or vibrations, its gap of Si is 1.41 eV, or 26% over the 1.12 measured at room temperature, and a start from r²SCAN made seven crystals' gaps 6 to 15% narrower.", "Si₀.₅Ge₀.₅": {"valence": -0.55, "conduction": 0.43}}}, "reaction_energy_at_mid-gap_eV": {"exchanging atoms with α-rhombohedral B and Si": {"HSE06": -0.53, "HISS": -0.44, "r²SCAN": -0.47}}, "effect on the gap of Si₀.₅Ge₀.₅": {"bare, it has a deep level in the gap; with the passivant, it is neutral across the gap": ["HSE06", "HISS"], "bare, it is neutral across the gap; with the passivant, it is neutral across the gap": ["r²SCAN"]}, "lowest_held_charges_as_the_Fermi_level_rises_through_that_gap": {"bare": {"HSE06": ["+1", "0"], "HISS": ["+1", "0"], "TASK": ["0"], "r²SCAN": ["0"]}, "passivated": {"HSE06": ["0"], "HISS": ["0"], "r²SCAN": ["0"]}}, "charge_transition_levels_eV": {"bare": {"+1/0": {"HSE06": 0.11, "HISS": 0.21, "TASK": -0.09, "r²SCAN": -0.12}, "0/−1": {"HSE06": 0.86, "HISS": 1.21, "TASK": 0.89, "r²SCAN": 0.64}}, "passivated": "No deep level was found."}, "agreement_of_the_functionals": {"all_give_the_reaction_with_the_elements_one_sign": true, "all_give_one_effect_on_the_gap": false}, "bare_at_mid-gap_in_HSE06": [{"charge": "0", "net_spin_moment_mu_B": 1, "atoms": [{"atom": "Si1", "bonds_angstrom": {"O154": 1.634, "Si10": 2.318, "Ge9": 2.366}, "bond_angles_degrees": [108.7, 110.7, 115.5], "iao_charge": 0.57, "iao_charge_in_the_clean_stack": 0.71}], "largest_move_of_a_host_atom_angstrom": {"within 5 Å": 0.4, "beyond": 0.08}, "hirshfeld_spins": {"Si1": 0.53}, "hyperfine_couplings_MHz": [{"atom": "Si1", "isotope": "Si-29", "isotropic": -521.4, "principal_values": [-650.7, -459.2, -454.2]}, {"atom": "O187", "isotope": "O-17", "isotropic": -45.3, "principal_values": [-54.1, -40.9, -40.8]}, {"atom": "O154", "isotope": "O-17", "isotropic": -23.2, "principal_values": [-43.7, -13.4, -12.5]}, {"atom": "Si10", "isotope": "Si-29", "isotropic": -32.4, "principal_values": [-43.0, -28.7, -25.5]}], "localised_orbitals": [{"eV": -0.3, "spin": "up", "filling": 1.0, "share_on_the_near_atoms": 0.79, "largest_shares": {"Si1": 0.39, "Ge9": 0.07, "Si10": 0.07, "O154": 0.06}}], "included_correction_for_periodic_images_eV": 0.0}], "passivated_in_HSE06": [{"charge": "0", "net_spin_moment_mu_B": 0, "atoms": [{"atom": "B209", "bonds_angstrom": {"O154": 1.338, "Si10": 2.059, "Ge9": 2.112}, "bond_angles_degrees": [115.7, 121.4, 122.1], "iao_charge": 0.08}], "new_bonds_angstrom": {"Ge9–B209": 2.11, "Si10–B209": 2.06, "O154–B209": 1.34}, "largest_move_of_a_host_atom_angstrom": {"within 5 Å": 0.49, "beyond": 0.17}, "included_correction_for_periodic_images_eV": 0.0, "near_atoms_angstrom": {"B209": [0.0, 0.0, 0.0], "O154": [-0.47, -0.45, -1.17], "Si10": [1.5, -0.99, 1.01], "Ge9": [-0.97, 1.54, 1.08], "Si129": [-1.43, -1.07, -2.34], "O187": [2.4, 2.0, -1.29], "Si19": [0.29, -2.33, 2.52], "Ge22": [-2.43, 0.31, 2.56], "O185": [-2.47, -2.07, -1.62], "Si4": [2.68, -2.57, -0.3], "O189": [-2.21, 0.16, -3.06], "Si6": [-2.61, 2.73, -0.13], "Ge18": [2.95, 0.37, 2.39], "Si17": [0.3, 3.04, 2.43], "O199": [-0.53, -1.9, -3.38], "Si8": [-2.88, -2.71, -0.14], "Ge11": [-1.06, -3.66, 1.08]}}], "charges_tried_and_not_held_with_the_passivant": {"r²SCAN": {"+2": "a hole lay in the stack's own filled states, wholly or in part", "+1": "a hole lay in the stack's own filled states, wholly or in part", "−1": "an electron lay in the stack's own empty states, wholly or in part", "−2": "an electron lay in the stack's own empty states, wholly or in part"}}, "run_times": ["r²SCAN relaxation in our DFT code, 12 runs (207 to 208 atoms): 57 to 422 s each on 16 vCPUs (AMD EPYC, Intel Xeon).", "search of the defect's forms with the learned potential PET-MAD, 2 runs (207 atoms): 159 to 198 s each on 16 vCPUs (AMD EPYC).", "r²SCAN single point with a search for lower states in our DFT code, 4 runs (207 to 208 atoms): 113 to 187 s each on 16 vCPUs (AMD EPYC, Intel Xeon).", "r²SCAN rough single points on the proposed forms in our DFT code, 4 runs (207 atoms): 30 to 115 s each on 16 vCPUs (AMD EPYC 9755, Intel Xeon).", "HSE06 relaxation in our DFT code (208 atoms): 292 s on 16 vCPUs (AMD EPYC).", "HSE06 single point with a search for lower states in our DFT code, 4 runs (207 to 208 atoms): 31 to 36 s each on one H200.", "HSE06 relaxation in our DFT code, 3 runs (207 atoms): 15 to 24 s each on one H200.", "HISS single point with a search for lower states in our DFT code, 3 runs (207 atoms): 49 to 57 s each on one H200.", "HISS single point with a search for lower states in our DFT code, 2 runs (207 to 208 atoms): 49 to 64 s each on one H100.", "TASK single point with a search for lower states in our DFT code, 4 runs (207 to 208 atoms): 99 to 264 s each on 16 vCPUs (AMD EPYC, Intel Xeon).", "r²SCAN relaxation in our DFT code, 8 runs (207 atoms): 12 to 27 s each on one H100.", "r²SCAN single point with a search for lower states in our DFT code (207 atoms): 12 s on one H100.", "HSE06 relaxation in our DFT code (207 atoms): 16 s on one H100.", "HSE06 single point with a search for lower states in our DFT code (207 atoms): 33 s on one H100."]}